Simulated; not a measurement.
{"formula": "C13H11ClO3S", "space_group": "P-1", "property": "electric field gradients and quadrupole couplings", "method": {"name": "r²SCAN+rVV10", "program": "dft", "known_error": "In our tests on 74 crystals, 83 quadrupole couplings of various elements lay typically 10% from the measured ones, and within 25% four times in five, though small ones can be far off."}, "notes": ["The gradients are for atoms at rest. Vzz is the tensor's principal value of largest size. A coupling is the size of eQVzz/h, for the isotope's tabulated quadrupole moment Q (Stone, IAEA, INDC(NDS)-0833, 2021). A site's number counts its element's sites in the structure's order.", "Our tests had no ²H. Where water or a CH₃, NH₃ or NH₄ group turns, a measured coupling is an average, and can be far smaller.", "The remaining notes are on the crystal's structure and ground state.", "In a crystal of molecules, the gap in r²SCAN+rVV10 was typically 35 to 45% narrower than by G₀W₀ in our tests."], "caution": "Some of these results are doubtful; see the notes after them.", "structure": {"cell": {"a": 7.328, "b": 8.495, "c": 9.811, "alpha": 93.37, "beta": 97.45, "gamma": 95.63}, "sites": [["C", "2i", 0.0284, 0.2737, 0.0249], ["C", "2i", 0.0195, 0.6252, 0.7475], ["C", "2i", 0.0912, 0.3081, 0.1653], ["C", "2i", 0.15, 0.2018, 0.9323], ["C", "2i", 0.149, 0.6919, 0.027], ["C", "2i", 0.1961, 0.5931, 0.8024], ["C", "2i", 0.1905, 0.8925, 0.4003], ["C", "2i", 0.2122, 0.0393, 0.4739], ["C", "2i", 0.2622, 0.6262, 0.9417], ["C", "2i", 0.2687, 0.7644, 0.4566], ["C", "2i", 0.3108, 0.0593, 0.6053], ["C", "2i", 0.3667, 0.7846, 0.5883], ["C", "2i", 0.3867, 0.9313, 0.663], ["H", "2i", 0.0304, 0.4032, 0.3608], ["H", "2i", 0.1242, 0.072, 0.9238], ["H", "2i", 0.1142, 0.8789, 0.2976], ["H", "2i", 0.1247, 0.2417, 0.8285], ["H", "2i", 0.153, 0.1398, 0.4296], ["H", "2i", 0.2299, 0.2851, 0.2064], ["H", "2i", 0.2, 0.7145, 0.1359], ["H", "2i", 0.2585, 0.6501, 0.3995], ["H", "2i", 0.2961, 0.2323, 0.9712], ["H", "2i", 0.3326, 0.1735, 0.6628], ["H", "2i", 0.3987, 0.5992, 0.9836], ["O", "2i", 0.2241, 0.4319, 0.5742], ["O", "2i", 0.4587, 0.6632, 0.6457], ["O", "2i", 0.4763, 0.4305, 0.7692], ["S", "2i", 0.3377, 0.511, 0.6934], ["Cl", "2i", 0.4882, 0.043, 0.1738]], "relaxed_in": "r²SCAN+rVV10", "starting_structure": "a measured one from the Crystallography Open Database"}, "values": {"sites": {"C1": {"Vzz_1e21_V_per_m2": 3.57, "asymmetry": 0.21}, "C2": {"Vzz_1e21_V_per_m2": 3.33, "asymmetry": 0.28}, "C3": {"Vzz_1e21_V_per_m2": 2.88, "asymmetry": 0.02}, "C4": {"Vzz_1e21_V_per_m2": 0.69, "asymmetry": 0.56}, "C5": {"Vzz_1e21_V_per_m2": 2.75, "asymmetry": 0.07}, "C6": {"Vzz_1e21_V_per_m2": -2.18, "asymmetry": 0.51}, "C7": {"Vzz_1e21_V_per_m2": 2.78, "asymmetry": 0.12}, "C8": {"Vzz_1e21_V_per_m2": 2.99, "asymmetry": 0.07}, "C9": {"Vzz_1e21_V_per_m2": 3.24, "asymmetry": 0.23}, "C10": {"Vzz_1e21_V_per_m2": 2.59, "asymmetry": 0.32}, "C11": {"Vzz_1e21_V_per_m2": 2.72, "asymmetry": 0.36}, "C12": {"Vzz_1e21_V_per_m2": 3.46, "asymmetry": 0.85}, "C13": {"Vzz_1e21_V_per_m2": -3.24, "asymmetry": 0.87}, "H1": {"Vzz_1e21_V_per_m2": 2.77, "asymmetry": 0.05, "isotope": "2H", "quadrupole_coupling_size_MHz": 0.191, "highest_NQR_line_MHz": 0.146}, "H2": {"Vzz_1e21_V_per_m2": 2.74, "asymmetry": 0.02, "isotope": "2H", "quadrupole_coupling_size_MHz": 0.189, "highest_NQR_line_MHz": 0.143}, "H3": {"Vzz_1e21_V_per_m2": 2.95, "asymmetry": 0.07, "isotope": "2H", "quadrupole_coupling_size_MHz": 0.204, "highest_NQR_line_MHz": 0.156}, "H4": {"Vzz_1e21_V_per_m2": 2.82, "asymmetry": 0.03, "isotope": "2H", "quadrupole_coupling_size_MHz": 0.195, "highest_NQR_line_MHz": 0.148}, "H5": {"Vzz_1e21_V_per_m2": 2.89, "asymmetry": 0.05, "isotope": "2H", "quadrupole_coupling_size_MHz": 0.2, "highest_NQR_line_MHz": 0.153}, "H6": {"Vzz_1e21_V_per_m2": 2.81, "asymmetry": 0.07, "isotope": "2H", "quadrupole_coupling_size_MHz": 0.194, "highest_NQR_line_MHz": 0.149}, "H7": {"Vzz_1e21_V_per_m2": 2.88, "asymmetry": 0.07, "isotope": "2H", "quadrupole_coupling_size_MHz": 0.199, "highest_NQR_line_MHz": 0.153}, "H8": {"Vzz_1e21_V_per_m2": 2.87, "asymmetry": 0.07, "isotope": "2H", "quadrupole_coupling_size_MHz": 0.198, "highest_NQR_line_MHz": 0.152}, "H9": {"Vzz_1e21_V_per_m2": 2.82, "asymmetry": 0.03, "isotope": "2H", "quadrupole_coupling_size_MHz": 0.195, "highest_NQR_line_MHz": 0.148}, "H10": {"Vzz_1e21_V_per_m2": 2.87, "asymmetry": 0.06, "isotope": "2H", "quadrupole_coupling_size_MHz": 0.199, "highest_NQR_line_MHz": 0.152}, "H11": {"Vzz_1e21_V_per_m2": 2.87, "asymmetry": 0.04, "isotope": "2H", "quadrupole_coupling_size_MHz": 0.198, "highest_NQR_line_MHz": 0.151}, "O1": {"Vzz_1e21_V_per_m2": 11.3, "asymmetry": 0.19, "isotope": "17O", "quadrupole_coupling_size_MHz": 6.99, "highest_NQR_line_MHz": 2.08}, "O2": {"Vzz_1e21_V_per_m2": 16.8, "asymmetry": 0.98, "isotope": "17O", "quadrupole_coupling_size_MHz": 10.4, "highest_NQR_line_MHz": 2.76}, "O3": {"Vzz_1e21_V_per_m2": 11.7, "asymmetry": 0.07, "isotope": "17O", "quadrupole_coupling_size_MHz": 7.24, "highest_NQR_line_MHz": 2.17}, "S": {"Vzz_1e21_V_per_m2": 8.3, "asymmetry": 0.13, "isotope": "33S", "quadrupole_coupling_size_MHz": 13.9, "highest_NQR_line_MHz": 6.98}, "Cl": {"Vzz_1e21_V_per_m2": 35.8, "asymmetry": 0.13, "Vzz_axis": "towards a neighbouring C", "isotope": "35Cl", "quadrupole_coupling_size_MHz": 70.7, "highest_NQR_line_MHz": 35.4}}}, "ground_state": {"method": "r²SCAN+rVV10", "program": "dft", "energy_above_hull_meV_per_atom": 241, "magnetic_order": "none"}, "notes_on_the_results": {"notes": ["By Löwdin's projections, Cl's p orbital along the axis of Vzz holds 1.27 electrons, and the two across it 1.93 each on average. These counts move charge from anions to cations, so they compare only between sites with like neighbours, and to about 0.03 electron. In our tests such counts followed large changes of a gradient, but not always those of about 10%.", "Where the asymmetry is near 1, Vzz's sign and axis say little.", "The remaining notes are on the crystal's structure and ground state.", "Its volume ends 8% smaller than in the measured structure from which it began. The calculation leaves out thermal and zero-point expansion."]}, "run_times": {"this_property": ["r²SCAN+rVV10 single point with electric field gradients (58 atoms, 72 k-points): 23 s on 16 vCPUs (AMD EPYC).", "r²SCAN+rVV10 single point (58 atoms, 72 k-points): 69 s on 16 vCPUs (Intel Xeon).", "Together these used 25 vCPU-minutes."]}}